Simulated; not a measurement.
{"formula": "Hf2TiNi2", "space_group": "Immm", "property": "Bader charges", "method": {"name": "r²SCAN, with Bader's analysis of the density", "program": "our DFT code", "known_error": "In our tests on over 100 crystals, our DFT code's and VASP's mean charges of an element differed by 0.01 e in the median, and by about 0.3 e at most, in perchlorates, where our DFT code's match a calculation with all the electrons."}, "notes": ["A Bader charge is not an oxidation state: in a salt it's usually smaller, and in an alloy it also counts how the atoms share the space.", "Our own script averages the atoms' charges, and gives any maximum of the density on a bond between two like atoms of a non-metal or metalloid to those atoms.", "Electrons between the atoms, as in an electride, count as an atom's unless the density has a maximum there.", "The values leave out spin–orbit coupling."], "structure": {"cell": {"a": 3.321, "b": 5.766, "c": 8.565}, "sites": [["Hf", "4i", 0, 0, 0.2966], ["Ti", "2b", 0, 0.5, 0.5], ["Ni", "4g", 0, 0.2911, 0]], "relaxed_in": "r²SCAN", "starting_structure": "a calculated one from the Alexandria database"}, "values": {"mean_charges_e": {"Hf": 1.26, "Ti": 0.87, "Ni": -1.69}, "mean_basin_volumes_Å3": {"Hf": 16.2, "Ti": 12.4, "Ni": 18.6}}, "ground_state": {"method": "r²SCAN", "program": "our DFT code", "energy_above_hull_meV_per_atom": 73, "magnetic_order": "none"}, "run_times": {"this_property": ["Our DFT code, r²SCAN single point with Bader charges (5 atoms, 1,152 k-points): 33 s on 4 vCPUs (Intel Xeon)."]}}